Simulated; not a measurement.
{"formula": "C10H24N2O2", "space_group": "P2_1", "property": "effective masses", "method": {"name": "r²SCAN+rVV10 without spin–orbit coupling or phonons, as the bare bands' conductivity masses, averaged over each edge's carriers at 300 K", "program": "The DFT code and BoltzTraP2 26.3.1"}, "notes": ["A carrier's mass is the harmonic mean over directions.", "The distance to the next band is the least at one k-point, among the states within 0.1 eV of the edge.", "A density-of-states mass gives the effective density of states at 300 K, and can lie under the conductivity mass where a band isn't parabolic.", "Values are capped at 50 mₑ. A heavier mass is only rough, and the interpolation's noise can make it far too light.", "Coordinates of k are in the reciprocal axes of the conventional cell.", "The remaining notes are on the crystal's structure and ground state.", "In a crystal of molecules, the gap in r²SCAN+rVV10 was typically 35 to 45% narrower than by G₀W₀ in our tests."], "caution": "Some of these results are doubtful; see the notes after them.", "values": {"electron_mass_mₑ": 2.2, "electron_masses_by_direction_mₑ": {"along a": 1.4, "along b": 1.8, "normal to the ab plane": 15}, "electron_density_of_states_mass_mₑ": 2.5, "effective_density_of_conduction_states_at_300_K_per_cm3": 1e+20, "conduction_bottom_at": "zone-boundary point k = (0, 0, 0.5)", "distance_to_the_next_conduction_band_eV": 0.5, "hole_mass_mₑ": 27, "hole_masses_by_direction_mₑ": {"along b": 12, "at 22° from a": "over 50", "at 9° from [101]": "over 50"}, "hole_density_of_states_mass_mₑ": 22, "effective_density_of_valence_states_at_300_K_per_cm3": 2.5e+21, "valence_top_at": "near k = (0.06, 0.42, −0.25)", "distance_to_the_next_valence_band_eV": 0.0}, "structure": {"cell": {"a": 6.976, "b": 7.939, "c": 10.134, "beta": 95.12}, "sites": [["C", "2a", -0.0078, -0.0042, 0.0728], ["C", "2a", 0.05, 0.1376, 0.2971], ["C", "2a", 0.0799, 0.6252, 0.8321], ["C", "2a", 0.2006, 0.6112, 0.5492], ["C", "2a", 0.225, 0.2448, 0.2754], ["C", "2a", 0.2728, 0.6841, 0.4243], ["C", "2a", 0.3336, 1, 0.7634], ["C", "2a", 0.461, 0.2986, 0.7777], ["C", "2a", 0.4681, 0.3281, 0.9267], ["C", "2a", 0.4957, 0.6148, 0.2552], ["H", "2a", 0.0581, 0.2247, 0.482], ["H", "2a", -0.0129, 0.8686, 0.1141], ["H", "2a", 0.0987, 0.0096, 0.3269], ["H", "2a", 0.0953, 0.4962, 0.0221], ["H", "2a", 0.0897, 0.7498, 0.8788], ["H", "2a", 0.1408, 0.0205, 0.0526], ["H", "2a", 0.1248, 0.923, 0.6366], ["H", "2a", 0.1527, 0.4808, 0.5305], ["H", "2a", 0.1586, 0.6772, 0.3428], ["H", "2a", 0.1724, 0.3704, 0.2442], ["H", "2a", 0.2258, 0.5919, 0.8109], ["H", "2a", 0.3004, 0.1911, 0.1944], ["H", "2a", 0.308, 0.8177, 0.4421], ["H", "2a", 0.3219, 0.6077, 0.6252], ["H", "2a", 0.2878, 1.0183, 0.8632], ["H", "2a", 0.3199, 0.3321, 0.7287], ["H", "2a", 0.3557, 0.2585, 0.9718], ["H", "2a", 0.3921, 0.3793, 0.3998], ["H", "2a", 0.3756, 0.5727, 0.1852], ["H", "2a", 0.3797, 0.8686, 0.7559], ["H", "2a", 0.3931, 0.7877, 0.0246], ["H", "2a", 0.4501, 0.4611, 0.9503], ["H", "2a", 0.4338, 0.8811, 0.2636], ["H", "2a", 0.4474, 0.1149, 0.5443], ["O", "2a", 0.1794, 1.0344, 0.6663], ["O", "2a", 0.3499, 0.2572, 0.3922], ["N", "2a", 0.0464, 0.7151, 0.5949], ["N", "2a", 0.4386, 0.5862, 0.3892]], "relaxed_in": "r²SCAN+rVV10", "starting_structure": "a measured one from the Crystallography Open Database"}, "ground_state": {"method": "r²SCAN+rVV10", "program": "dft", "energy_above_hull_meV_per_atom": 105, "magnetic_order": "none"}, "notes_on_the_results": {"notes": ["Holes, whose edge lies at a point near k = (0.06, 0.42, −0.25): 11.5 mₑ along b, 72 at 22° from a and 87 at 9° from [101], with a harmonic mean of 26.6. Their density-of-states mass, with all bands and valleys, is 21.7 mₑ. At the edge's own wavevector, the next band lies 0.02 eV lower. Among the states within 0.1 eV of the edge, that vertical distance falls to zero.", "The remaining notes are on the crystal's structure and ground state.", "Its volume ends 9% smaller than in the measured structure from which it began. The calculation leaves out thermal and zero-point expansion."], "on_the_method": {"known_error": "We have no test on crystals of molecules or on bands as narrow as its holes', whose masses depend strongly on the functional, and whose real carriers often hop as small polarons."}}, "run_times": {"this_property": ["r²SCAN+rVV10 single point with band energies, 7 runs (76 atoms, 24 k-points): from 7 s (bands at 2 k-points) to 1.9 min (bands at 320 k-points) on 16 vCPUs, summing to 5.9 min.", "BoltzTraP2, band interpolation and Boltzmann transport (76 atoms, 6 bands, 453 irreducible k-points): 12 s on 4 vCPUs (Intel Xeon).", "Together these used 95 vCPU-minutes."]}}